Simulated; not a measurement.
{"formula": "Rb2Ag2CaBr6", "space_group": "C2/m", "property": "effective masses", "method": {"name": "r²SCAN+rVV10 without spin–orbit coupling or phonons, as the bare bands' conductivity masses, averaged over each edge's carriers at 300 K", "program": "The DFT code and BoltzTraP2 26.3.1", "known_error": "In our tests against HSE06 with spin–orbit coupling, r²SCAN's mean masses were 8% off for the electrons of 12 semiconductors and 13% off for the holes of nine, which were mostly too light."}, "notes": ["A carrier's mass is the harmonic mean over directions.", "The distance to the next band is the least at one k-point, among the states within 0.1 eV of the edge.", "Coordinates of k are in the reciprocal axes of the conventional cell.", "The remaining notes are on the crystal's structure and ground state.", "r²SCAN+rVV10 puts Cu's and Ag's filled d levels too high, so such a compound's gap is typically 1 to 2 eV too narrow, and can close."], "structure": {"cell": {"a": 14.554, "b": 7.717, "c": 7.579, "beta": 120}, "sites": [["Rb", "4i", 0.2458, 0, 0.6964], ["Ag", "4i", 0.4247, 0, 0.2917], ["Ca", "2a", 0, 0, 0], ["Br", "4i", 0.2218, 0, 0.1202], ["Br", "8j", 0.0577, 0.2526, 0.3148]], "relaxed_in": "r²SCAN+rVV10", "starting_structure": "a calculated one from the Alexandria database"}, "values": {"electron_mass_mₑ": 0.41, "electron_masses_by_direction_mₑ": {"at 5° from the normal to the ab plane": 0.51, "across that direction": 0.37}, "electron_density_of_states_mass_mₑ": 0.4, "effective_density_of_conduction_states_at_300_K_per_cm3": 6.3e+18, "conduction_bottom_at": "Γ", "distance_to_the_next_conduction_band_eV": 1.49, "hole_mass_mₑ": 1.3, "hole_masses_by_direction_mₑ": {"along b": 0.72, "at 18° from a": 1.3, "at 18° from the normal to the ab plane": 8.2}, "hole_density_of_states_mass_mₑ": 1.8, "effective_density_of_valence_states_at_300_K_per_cm3": 6e+19, "valence_top_at": "zone-boundary point k = (0, 0, 0.5)", "distance_to_the_next_valence_band_eV": 0.09}, "ground_state": {"method": "r²SCAN+rVV10", "program": "dft", "energy_above_hull_meV_per_atom": 68, "magnetic_order": "none"}, "run_times": {"this_property": ["r²SCAN+rVV10 single point with band energies, 6 runs (11 atoms, 3×3×3 k-mesh): from 11 s (bands at 60 k-points) to 28 s (bands at 320 k-points) on 16 vCPUs (Intel Xeon), summing to 99 s.", "BoltzTraP2, band interpolation and Boltzmann transport (11 atoms, 3 bands, 593 irreducible k-points): 13 s on 4 vCPUs (Intel Xeon).", "Together these used 27 vCPU-minutes."]}}